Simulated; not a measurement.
{"formula": "Pd4Pt3Ga", "space_group": "C2/m", "property": "relaxed structure and formation energy", "method": {"name": "r²SCAN", "program": "dft", "known_error": "On alloys and other crystals with few anions or none in our tests, it missed measured formation enthalpies by 0.05 eV per atom and volumes by 1.5% on average. Its competing phases and elements may have used any of our builds. Put on one zero, their energies agreed within 0.13 meV per atom in nine of ten, but about one magnetic run in fifty ended in another state."}, "notes": ["A learned potential took the relaxation's first steps, and DFT finished it. No distortion of lower symmetry was looked for, except any that an order of spins or orbitals brings, so the crystal may be unstable against one.", "The values with spin–orbit coupling rest on a further run, with no atom moved. All the others leave it out.", "The hull is built from a list of measured and predicted phases of these elements, in the same method. Most of those were relaxed by a learned potential and then loosely by DFT, which in a few left the potential's cell as it was.", "In our tests the cohesive energies of 22 transition metals missed by 0.4 eV per atom on average, and a compound carries its elements' errors in proportion.", "The states at the Fermi level are averaged over about 0.1 eV.", "A label such as Pd1 counts that element's sites, in the structure's order.", "The formation energy is relative to fcc Pd (ferromagnetic in r²SCAN, unlike the real metal; the moments lower that metal by about 10 meV per Pd atom), fcc Pt and α-Ga.", "Our list of phases has no other structure of this formula, so none was compared."], "structure": {"cell": {"a": 18.538, "b": 2.814, "c": 4.721, "beta": 103.81}, "sites": [["Pd", "4i", 0.2524, 0, 0.2544], ["Pd", "4i", 0.3736, 0, 0.0022], ["Pt", "2a", 0, 0, 0], ["Pt", "4i", 0.1174, 0, 0.4877], ["Ga", "2d", 0, 0.5, 0.5]], "relaxed_in": "r²SCAN", "before_relaxation": {"source": "a calculated one from the Alexandria database", "space_group": "C2/m", "cell": {"a": 18.7, "b": 2.834, "c": 4.787, "beta": 104.32}, "sites": [["Pd", "4i", 0.2524, 0, 0.2545], ["Pd", "4i", 0.374, 0, 0.0072], ["Pt", "2a", 0, 0, 0], ["Pt", "4i", 0.1179, 0, 0.4835], ["Ga", "2d", 0, 0.5, 0.5]]}}, "values": {"formation_energy_eV_per_atom": -0.212, "energy_above_hull_meV_per_atom": 58, "cohesive_energy_eV_per_atom": 4.75, "band_gap_eV": 0.0, "states_at_fermi_level_per_eV_per_atom": 1.14, "unenhanced_sommerfeld_coefficient_mJ_per_K2_per_mol_of_atoms": 2.68, "density_g_per_cm3": 15.01, "volume_Å3_per_atom": 14.95, "magnetic_order": "none", "formation_energy_with_spin_orbit_eV_per_atom": -0.204, "band_gap_with_spin_orbit_eV": 0.0, "states_at_fermi_level_with_spin_orbit_per_eV_per_atom": 1.08, "dimensions_of_bonding": 3, "is_polar": false, "nearest_neighbours_Å": {"Pt–Ga": 2.6, "Pd–Pd": 2.73, "Pd–Pt": 2.74}, "neighbours": {"Pd1": "9 Pd at 2.73 to 2.81 Å and 3 Pt (2 at 2.81 and 1 at 2.97 Å) [cuboctahedron]", "Pd2": "6 Pt (2 at 2.74, 2 at 2.75 and 2 at 2.76 Å), 5 Pd (2 at 2.75, 1 at 2.78 and 2 at 2.81 Å) and 1 Ga at 2.90 Å [anticuboctahedron]", "Pt1": "4 Pd at 2.74 Å, 4 Ga at 2.75 Å and 4 Pt (2 at 2.77 and 2 at 2.81 Å) [cuboctahedron]", "Pt2": "2 Ga at 2.60 Å, 7 Pd at 2.75 to 2.97 Å and 3 Pt (1 at 2.77 and 2 at 2.81 Å) [anticuboctahedron]", "Ga": "8 Pt (4 at 2.60 and 4 at 2.75 Å), 2 Ga at 2.81 Å and 2 Pd at 2.90 Å [cuboctahedron]"}, "lowest_mixture_of_other_formulas": [{"formula": "Pd3Pt5", "space_group": "R-3m", "share_of_atoms": 0.545, "formation_energy_eV_per_atom": -0.036, "structure_is_from": "Alexandria"}, {"formula": "Pd13Ga5", "space_group": "C2/m", "share_of_atoms": 0.409, "formation_energy_eV_per_atom": -0.558, "structure_is_from": "the Materials Project"}, {"formula": "Pt3Ga", "space_group": "P4/mbm", "share_of_atoms": 0.045, "formation_energy_eV_per_atom": -0.48, "structure_is_from": "the Materials Project"}], "energy_above_that_mixture_meV_per_atom": 58}, "notes_on_the_results": {"notes": ["No lower state came from starting with parallel or opposed spins."]}, "run_times": {"relaxation_and_ground_state": ["The learned potential PET-MAD, first guess at the structure, which DFT may not use (8 atoms): 16 s on 4 vCPUs (Intel Xeon).", "r²SCAN single point, 4 runs (8 atoms): from 13 s (294 k-points, light settings) to 19 s (360 k-points, light settings) on 4 vCPUs (Intel Xeon), summing to 63 s.", "r²SCAN single point, 18 runs: from 7 s (8 atoms, 360 k-points, spin-polarised, light settings) to 82 s (16 atoms, 196 k-points, spin-polarised, light settings) on 16 vCPUs, summing to 5.0 min.", "r²SCAN relaxation, 2 runs (8 atoms): 18 s (360 k-points, 6 steps) and 19 s (784 k-points, 5 steps) on 16 vCPUs (Intel Xeon).", "r²SCAN single point with band energies (8 atoms, 405 k-points, bands at 528 k-points): 16 s on 16 vCPUs (Intel Xeon).", "r²SCAN single point with density of states (8 atoms, 200 k-points, 1,600-point k-mesh for the density of states): 14 s on 16 vCPUs (Intel Xeon).", "r²SCAN+SOC single point with density of states (8 atoms, 200 k-points, 1,600-point k-mesh for the density of states): 75 s on 16 vCPUs (Intel Xeon).", "Together these used 2.1 vCPU-hours."]}}